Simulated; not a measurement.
{"formula": "Ag2SnF6", "space_group": "P2_1/c", "property": "Mössbauer parameters", "of": {"nucleus": "119Sn"}, "method": {"name": "r²SCAN", "program": "dft", "known_error": "In our tests its isomer shifts missed 27 measured ones by 0.12 mm/s on average, and its splittings were typically a quarter off, and too large for tin(II)."}, "notes": ["The parameters are for atoms at rest. Velocities are for the γ ray of 23.87 keV. The splitting has the sign of eQVzz, for the excited level's tabulated quadrupole moment Q of −132 mb (Stone, IAEA, INDC(NDS)-0833, 2021).", "The isomer shift is against CaSnO₃ or SnO₂, from the density at the nucleus by a straight line that is fitted to the measured shifts of 27 sites. How well it ranks similar crystals hasn't been tested.", "Spin–orbit coupling is left out, which can move the gradients at and beside Sn. In our tests it moved some heavy elements' by next to nothing, and Bi's in Bi₂Se₃ by over half.", "The remaining notes are on the crystal's structure and ground state.", "r²SCAN puts Cu's and Ag's filled d levels too high, so such a compound's gap is typically 1 to 2 eV too narrow, and can close."], "structure": {"cell": {"a": 5.935, "b": 5.987, "c": 9.615, "beta": 119.24}, "sites": [["Ag", "4e", 0.3228, 0.0716, 0.7737], ["Sn", "2a", 0, 0, 0], ["F", "4e", 0.0396, 0.0976, 0.2067], ["F", "4e", 0.2439, 0.7498, 0.6053], ["F", "4e", 0.3043, 0.1837, 0.0414]], "relaxed_in": "r²SCAN", "starting_structure": "a calculated one from the Alexandria database"}, "values": {"sites": {"Sn": {"isomer_shift_mm_per_s": -0.22, "quadrupole_splitting_mm_per_s": -0.21, "Vzz_1e21_V_per_m2": 2.52, "asymmetry": 0.24, "Vzz_axis": "at 82° to its shortest bond (to F)"}}}, "ground_state": {"method": "r²SCAN", "program": "dft", "energy_above_hull_meV_per_atom": 23, "magnetic_order": "none"}, "notes_on_the_results": {"notes": ["By Löwdin's projections, Sn's valence shell holds 0.73 s and 1.24 p electrons, of which the p orbital along the axis of Vzz holds 0.40 electrons, and the two across it 0.42 each on average. These counts move charge from anions to cations, so they compare only between sites with like neighbours, and to about 0.03 electron. In our tests an imbalance of under 0.2 electron followed the gradient poorly. In a few test crystals an s electron was worth about +3.6 mm/s of shift, and a p electron −0.4.", "The remaining notes are on the crystal's structure and ground state.", "The crystal lies 23 meV per atom above another structure of this formula, one from our own calculations in space group C2/m."]}, "run_times": {"this_property": ["r²SCAN single point with electric field gradients (18 atoms, 150 k-points): 11 s on 16 vCPUs (AMD EPYC).", "r²SCAN single point (18 atoms, 150 k-points): 14 s on 16 vCPUs (AMD EPYC).", "Together these used 6.7 vCPU-minutes."]}}